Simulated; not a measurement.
{"formula": "Zr5Si3", "space_group": "P6_3/mcm", "property": "sound speeds, the Debye temperature, and rough estimates of the thermal conductivity", "method": {"name": "Christoffel's equation for sound, starting from the crystal as relaxed in vdW-DF2", "program": "VASP 6.6.1", "run_in": "vdW-DF2", "by_quantity": ["Debye temperature, longitudinal speed of sound, transverse speed of sound: vdW-DF2, from the elastic constants"], "in_general": "The elastic constants, from strained cells in the ground state's own method, give the speeds and the Debye temperature. Cahill's model gives the conductivity of a glass, and Slack's formula a rough one for the crystal, with no scattering calculated and the anharmonicity guessed from Poisson's ratio. In our test on 51 measured crystals, with r²SCAN's elastic constants, Slack's was typically off by a factor of 2.6, either way. The ground state's own program gives the stresses. Our own scripts fit the elastic constants to them, and apply the published formulas."}, "structure": {"cell": {"a": 8.116, "c": 5.696}, "sites": [["Zr", "4d", "1/3", "2/3", 0], ["Zr", "6g", 0.2545, 0, 0.25], ["Si", "6g", 0.6126, 0, 0.25]], "relaxed_in": "vdW-DF2", "starting_structure": "a measured one from the Crystallography Open Database"}, "values": {"longitudinal_sound_speed_of_a_polycrystal_in_km/s": 6.12, "shear_sound_speed_of_a_polycrystal_in_km/s": 3.55, "Debye_mean_of_the_sound_speeds_in_km/s": 3.93, "highest_sound_speed_in_any_direction_in_km/s": 6.36, "lowest_sound_speed_in_any_direction_in_km/s": 3.34, "acoustic_impedance_of_a_polycrystal_in_MRayl": 33.8, "Debye_temperature_from_the_elastic_constants_in_K": 429, "least_lattice_thermal_conductivity_at_300_K_by_Cahill's_model_in_W/(m_K)": 0.87, "lattice_thermal_conductivity_at_300_K_by_Slack's_formula_in_W/(m_K)": null}, "notes_on_the_results": {"notes": ["Sound, from the elastic constants by VASP's vdW-DF2: in a polycrystal 6.12 km/s lengthwise and 3.55 in shear, from a bulk modulus of 114 GPa, a shear modulus of 69.6 GPa and a density of 5.52 g/cm³. Its acoustic impedance is 33.8 MRayl.", "The three waves' speeds in km/s are 6.36, 3.57 and 3.34 along a; 6.17, 3.34 and 3.34 along c. Over all directions they range from 3.34 to 6.36.", "Debye temperature: 429 K, from a mean speed of 3.93 km/s, which is over the single crystal's directions and weights the slowest waves most.", "Cahill's model gives 0.87 W/(m K) at 300 K for the conductivity that its lattice would have as a glass, which is roughly the least that it could have.", "In vdW-DF2 it is a metal, whose electrons carry and scatter heat, so Slack's estimate is left out."]}, "run_times": {"this_calculation": ["The learned potential PET-OMat, finite-difference Hessian to precondition DFT's relaxation, 4 runs (16 atoms): 11 s each on 4 vCPUs (Intel Xeon), summing to 44 s.", "VASP, vdW-DF2 relaxation in a fixed cell for the elastic constants, 4 runs (16 atoms, 490 k-points): from 8.3 min (3 steps) to 24 min (4 steps) on 32 vCPUs, summing to 59 min.", "Together these used 31 vCPU-hours."]}}